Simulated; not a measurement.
{"material": "Pb(001) on MoB₂(01−12) (rhombohedral MoB₂ structure)", "family": "metal films on borides", "design": {"metal": "Pb(001)", "substrate": "MoB2(01-12)"}, "interface": "Pb(001) on MoB₂(01−12) (rhombohedral MoB₂ structure)", "metal_structure": "fcc", "model": "A clean film on a clean face, at 0 K. It is strained to a common cell with at least six of its atoms to a layer, and never to a smaller one or a multiple of that, even where the two lattices match, so it usually meets the face at many different sites. The work of adhesion is the work to part them, or twice the metal's surface energy if that is less. The contact angle follows from it by the Young–Dupré equation.", "method": "r²SCAN+rVV10 with PAW at 450 eV, in the DFT code. The learned potential PET-MAD searched for the face's reconstruction and the film's placing, and DFT relaxed the lowest that it found, with the ceramic's lower half held and the film's outer layers rigid. There is no dipole correction. Each material's crystal and surface energy, and an insulator's band edges, were calculated once beforehand, and aren't among this design's timed runs.", "check_against_measurements": {"summary": "The work of adhesion was compared with published wetting, mostly read at second hand (Samsonov 1973, Passerone 2006 and 2007, and others). Nearly all is of liquid drops, whose works were divided by 0.78, the median ratio of the liquids' measured tensions to the calculated surface energies. On 18 pairs, changes were 1.21 J/m² off, against 1.36 for predicting none. All 18 were calculated to wet fully, though 13 were measured at over 90°, perhaps on oxidised faces. Each value is then twice the metal's surface energy, whatever the substrate. With one disputed pair, Cu on TiB₂, the method is no better than predicting no change. The height is unchecked. Those pairs are all on TiB₂, ZrB₂ and HfB₂, so the other borides are unchecked, as are films of Sb, Bi and compounds.", "properties": {"work of adhesion": {"bar": "missed, with an error in a change of 1.21 J/m² where at most 0.45 was allowed, and 55% of signs right where 80% were needed", "least_change_taken_as_resolved": "1.3 J/m²"}}}, "caution": "Some of these results are doubtful; see the notes after them.", "work_of_adhesion_J_per_m2": 0.93, "work_to_part_J_per_m2": 1.93, "work_to_part_before_sides_relax_J_per_m2": 2.46, "work_to_part_by_PET_MAD_J_per_m2": 1.42, "given_back_as_sides_relax_J_per_m2": {"film": 0.42, "ceramic": 0.11}, "contact_angle_degrees": 0, "metal_surface_energy_J_per_m2": 0.47, "ceramic_surface_energy_mean_of_both_faces_J_per_m2": 3.27, "first_layer_above_highest_ceramic_atom_angstrom": 2.03, "first_layer_to_nearest_ceramic_atom": {"Pb–Mo": {"least_angstrom": 2.85, "mean_angstrom": 3.04, "film_atoms": 9, "film_atoms_near_the_least": 7, "near_means_within_angstrom": 0.35}, "Pb–B": {"least_angstrom": 2.47, "mean_angstrom": 3.01, "film_atoms": 9, "film_atoms_near_the_least": 5, "near_means_within_angstrom": 0.35}}, "in_the_top_angstrom_of_a_cell_of_the_bare_face": "1 Mo and 4 B", "area_angstrom2": 107.8, "film_principal_strains": [0.0304, -0.0527], "angle_as_laid_between_film_shortest_in_plane_bond_and_face_shortest_repeat_degrees": 41.8, "k_mesh": [3, 2, 1], "crystals": ["MoB₂ is indexed in R-3m, with a = 3.010 Å, c = 20.848 Å, as DFT relaxed it. It started from the Materials Project's entry mp-2331, which PET-MAD relaxed first."], "structure_relaxed_by_PET_MAD": {"cell_angstrom": [[3.01, 7.163, 0.0], [-12.038, 7.163, 0.0], [0.0, 0.0, 30.157]], "elements": ["Mo", "Mo", "Mo", "Mo", "Mo", "B", "B", "B", "B", "B", "B", "B", "B", "B", "B", "B", "B", "B", "B", "B", "B", "B", "B", "B", "B", "Mo", "Mo", "Mo", "Mo", "Mo", "Mo", "Mo", "Mo", "Mo", "Mo", "B", "B", "B", "B", "B", "B", "B", "B", "B", "B", "B", "B", "B", "B", "B", "B", "B", "B", "B", "B", "Mo", "Mo", "Mo", "Mo", "Mo", "Mo", "Mo", "Mo", "Mo", "Mo", "B", "B", "B", "B", "B", "B", "B", "B", "B", "B", "B", "B", "B", "B", "B", "B", "B", "B", "B", "B", "Mo", "Mo", "Mo", "Mo", "Mo", "Mo", "Mo", "Mo", "Mo", "Mo", "B", "B", "B", "B", "B", "B", "B", "B", "B", "B", "B", "B", "B", "B", "B", "B", "B", "B", "B", "B", "Mo", "Mo", "Mo", "Mo", "Mo", "Pb", "Pb", "Pb", "Pb", "Pb", "Pb", "Pb", "Pb", "Pb", "Pb", "Pb", "Pb", "Pb", "Pb", "Pb", "Pb", "Pb", "Pb", "Pb", "Pb", "Pb", "Pb", "Pb", "Pb", "Pb", "Pb", "Pb", "Pb", "Pb", "Pb", "Pb", "Pb", "Pb", "Pb", "Pb", "Pb"], "positions_angstrom": [[-10.533, 6.334, 5.5], [-7.524, 6.334, 5.5], [-4.514, 6.334, 5.5], [1.505, 6.334, 5.5], [-1.504, 6.334, 5.5], [-9.029, 7.989, 5.688], [-6.019, 7.989, 5.688], [-3.009, 7.989, 5.688], [0.0, 0.826, 5.688], [0.0, 7.989, 5.688], [-7.523, 11.374, 6.178], [-4.514, 11.374, 6.178], [-4.514, 4.21, 6.178], [1.506, 4.21, 6.178], [-1.504, 4.21, 6.178], [-9.028, 12.111, 6.463], [-6.018, 12.111, 6.463], [-6.018, 4.948, 6.463], [0.001, 4.948, 6.463], [-3.009, 4.948, 6.463], [-7.524, 8.362, 6.361], [-4.514, 8.362, 6.361], [-1.505, 8.362, 6.361], [-10.533, 8.362, 6.361], [-1.505, 1.199, 6.361], [-9.028, 9.948, 7.095], [-6.019, 9.948, 7.095], [-3.009, 9.948, 7.095], [0.0, 2.784, 7.095], [-3.009, 2.784, 7.095], [-9.028, 14.077, 7.822], [-9.028, 6.914, 7.822], [-6.019, 6.914, 7.822], [0.0, 6.914, 7.822], [-3.009, 6.914, 7.822], [-7.524, 8.596, 8.251], [-4.514, 8.596, 8.251], [-1.505, 8.596, 8.251], [-10.533, 8.596, 8.251], [-1.505, 1.432, 8.251], [-9.028, 11.944, 8.394], [-6.019, 11.944, 8.394], [-6.019, 4.78, 8.394], [0.0, 4.78, 8.394], [-3.009, 4.78, 8.394], [-7.524, 12.741, 9.05], [-7.524, 5.577, 9.05], [-4.514, 5.577, 9.05], [1.505, 5.577, 9.05], [-1.505, 5.577, 9.05], [-9.029, 8.854, 9.107], [-6.019, 8.854, 9.107], [-3.009, 8.854, 9.107], [0.0, 1.691, 9.107], [0.0, 8.854, 9.107], [-7.524, 10.588, 9.582], [-4.514, 10.588, 9.582], [-4.514, 3.424, 9.582], [-10.534, 10.588, 9.582], [-1.505, 3.424, 9.582], [-7.523, 7.558, 10.388], [-4.516, 7.558, 10.385], [-1.502, 7.557, 10.385], [-10.531, 7.557, 10.391], [1.507, 7.555, 10.388], [-9.027, 9.265, 10.84], [-6.023, 9.268, 10.838], [-3.01, 9.268, 10.829], [-0.001, 2.097, 10.837], [-3.007, 2.102, 10.835], [-7.524, 12.552, 10.902], [-7.524, 5.388, 10.892], [-4.514, 5.388, 10.888], [1.508, 5.385, 10.893], [-1.506, 5.387, 10.888], [-9.026, 13.364, 11.573], [-9.028, 6.204, 11.569], [-6.02, 6.205, 11.54], [0.0, 6.2, 11.542], [-3.01, 6.207, 11.562], [-7.525, 9.531, 11.697], [-4.518, 9.529, 11.687], [-1.499, 9.526, 11.683], [-10.531, 9.527, 11.687], [-1.506, 2.358, 11.69], [-9.031, 11.218, 12.131], [-6.016, 11.218, 12.125], [-6.014, 4.056, 12.105], [-0.004, 4.052, 12.109], [-3.008, 4.058, 12.11], [-9.034, 8.185, 12.915], [-6.019, 8.18, 12.912], [-3.008, 8.184, 12.856], [0.012, 1.018, 12.898], [0.003, 8.172, 12.909], [-7.522, 9.843, 13.515], [-4.515, 9.813, 13.515], [-1.498, 9.806, 13.506], [-10.533, 9.86, 13.484], [-1.509, 2.651, 13.511], [-9.021, 13.166, 13.451], [-9.034, 5.996, 13.442], [-6.009, 5.982, 13.354], [-0.01, 5.981, 13.363], [-3.012, 6.027, 13.44], [-10.532, 6.755, 13.919], [-7.514, 6.758, 13.882], [-4.515, 6.771, 13.877], [1.497, 6.763, 13.886], [-1.512, 6.774, 13.886], [-9.032, 10.185, 14.232], [-6.012, 10.182, 14.218], [-3.003, 10.122, 14.209], [-0.007, 2.988, 14.214], [-3.01, 3.007, 14.204], [-7.513, 11.82, 14.638], [-7.479, 4.68, 14.542], [-4.519, 4.669, 14.522], [1.464, 4.694, 14.56], [-1.504, 4.68, 14.534], [-2.863, 10.418, 16.85], [-5.593, 12.439, 17.094], [-7.3, 15.194, 15.944], [-9.291, 17.747, 16.924], [-12.092, 19.56, 17.031], [-2.881, 14.184, 16.034], [-4.627, 17.052, 17.014], [-9.416, 12.618, 17.051], [-12.165, 14.292, 16.009], [-2.791, 7.688, 19.15], [-5.206, 9.984, 19.461], [-7.509, 12.491, 19.721], [-9.782, 14.972, 19.312], [-12.182, 17.243, 19.452], [-2.434, 12.509, 19.606], [-4.844, 14.774, 19.476], [-7.069, 17.299, 19.495], [-9.381, 19.82, 19.663], [-2.629, 10.157, 22.18], [-4.97, 12.544, 22.18], [-7.31, 14.932, 22.18], [-9.651, 17.32, 22.18], [-11.992, 19.708, 22.18], [-2.294, 14.932, 22.18], [-4.635, 17.32, 22.18], [-9.986, 12.544, 22.18], [-12.326, 14.932, 22.18], [-2.796, 7.769, 24.657], [-5.137, 10.157, 24.657], [-7.478, 12.544, 24.657], [-9.818, 14.932, 24.657], [-12.159, 17.32, 24.657], [-2.462, 12.544, 24.657], [-4.802, 14.932, 24.657], [-7.143, 17.32, 24.657], [-9.484, 19.708, 24.657]]}, "structure_relaxed_by_DFT": {"cell_angstrom": [[3.01, 7.163, 0.0], [-12.038, 7.163, 0.0], [0.0, 0.0, 30.157]], "elements": ["Mo", "Mo", "Mo", "Mo", "Mo", "B", "B", "B", "B", "B", "B", "B", "B", "B", "B", "B", "B", "B", "B", "B", "B", "B", "B", "B", "B", "Mo", "Mo", "Mo", "Mo", "Mo", "Mo", "Mo", "Mo", "Mo", "Mo", "B", "B", "B", "B", "B", "B", "B", "B", "B", "B", "B", "B", "B", "B", "B", "B", "B", "B", "B", "B", "Mo", "Mo", "Mo", "Mo", "Mo", "Mo", "Mo", "Mo", "Mo", "Mo", "B", "B", "B", "B", "B", "B", "B", "B", "B", "B", "B", "B", "B", "B", "B", "B", "B", "B", "B", "B", "Mo", "Mo", "Mo", "Mo", "Mo", "Mo", "Mo", "Mo", "Mo", "Mo", "B", "B", "B", "B", "B", "B", "B", "B", "B", "B", "B", "B", "B", "B", "B", "B", "B", "B", "B", "B", "Mo", "Mo", "Mo", "Mo", "Mo", "Pb", "Pb", "Pb", "Pb", "Pb", "Pb", "Pb", "Pb", "Pb", "Pb", "Pb", "Pb", "Pb", "Pb", "Pb", "Pb", "Pb", "Pb", "Pb", "Pb", "Pb", "Pb", "Pb", "Pb", "Pb", "Pb", "Pb", "Pb", "Pb", "Pb", "Pb", "Pb", "Pb", "Pb", "Pb", "Pb"], "positions_angstrom": [[-10.533, 6.334, 5.5], [-7.524, 6.334, 5.5], [-4.514, 6.334, 5.5], [1.505, 6.334, 5.5], [-1.504, 6.334, 5.5], [-9.029, 7.989, 5.688], [-6.019, 7.989, 5.688], [-3.009, 7.989, 5.688], [0.0, 0.826, 5.688], [0.0, 7.989, 5.688], [-7.523, 11.374, 6.178], [-4.514, 11.374, 6.178], [-4.514, 4.21, 6.178], [1.506, 4.21, 6.178], [-1.504, 4.21, 6.178], [-9.028, 12.111, 6.463], [-6.018, 12.111, 6.463], [-6.018, 4.948, 6.463], [0.001, 4.948, 6.463], [-3.009, 4.948, 6.463], [-7.524, 8.362, 6.361], [-4.514, 8.362, 6.361], [-1.505, 8.362, 6.361], [-10.533, 8.362, 6.361], [-1.505, 1.199, 6.361], [-9.028, 9.948, 7.095], [-6.019, 9.948, 7.095], [-3.009, 9.948, 7.095], [0.0, 2.784, 7.095], [-3.009, 2.784, 7.095], [-9.028, 14.077, 7.822], [-9.028, 6.914, 7.822], [-6.019, 6.914, 7.822], [0.0, 6.914, 7.822], [-3.009, 6.914, 7.822], [-7.524, 8.596, 8.251], [-4.514, 8.596, 8.251], [-1.505, 8.596, 8.251], [-10.533, 8.596, 8.251], [-1.505, 1.432, 8.251], [-9.028, 11.944, 8.394], [-6.019, 11.944, 8.394], [-6.019, 4.78, 8.394], [0.0, 4.78, 8.394], [-3.009, 4.78, 8.394], [-7.524, 12.741, 9.05], [-7.524, 5.577, 9.05], [-4.514, 5.577, 9.05], [1.505, 5.577, 9.05], [-1.505, 5.577, 9.05], [-9.029, 8.854, 9.107], [-6.019, 8.854, 9.107], [-3.009, 8.854, 9.107], [0.0, 1.691, 9.107], [0.0, 8.854, 9.107], [-7.524, 10.588, 9.582], [-4.514, 10.588, 9.582], [-4.514, 3.424, 9.582], [-10.534, 10.588, 9.582], [-1.505, 3.424, 9.582], [-7.521, 7.55, 10.4], [-4.516, 7.55, 10.394], [-1.503, 7.549, 10.395], [-10.531, 7.547, 10.399], [1.504, 7.547, 10.396], [-9.027, 9.271, 10.824], [-6.021, 9.274, 10.825], [-3.01, 9.265, 10.818], [-0.002, 2.098, 10.82], [-3.009, 2.109, 10.822], [-7.523, 12.548, 10.892], [-7.526, 5.381, 10.883], [-4.51, 5.382, 10.881], [1.507, 5.38, 10.882], [-1.51, 5.383, 10.88], [-9.03, 13.346, 11.563], [-9.026, 6.184, 11.564], [-6.018, 6.176, 11.528], [-0.003, 6.177, 11.533], [-3.01, 6.184, 11.557], [-7.525, 9.532, 11.687], [-4.519, 9.533, 11.684], [-1.5, 9.53, 11.68], [-10.533, 9.537, 11.67], [-1.507, 2.36, 11.684], [-9.03, 11.213, 12.138], [-6.02, 11.211, 12.134], [-6.017, 4.043, 12.1], [-0.01, 4.045, 12.099], [-3.008, 4.042, 12.127], [-9.034, 8.188, 12.877], [-6.019, 8.188, 12.893], [-3.009, 8.194, 12.846], [0.007, 1.026, 12.871], [-0.004, 8.183, 12.886], [-7.526, 9.828, 13.506], [-4.517, 9.809, 13.522], [-1.498, 9.806, 13.514], [-10.535, 9.879, 13.447], [-1.513, 2.65, 13.513], [-9.041, 13.155, 13.437], [-9.018, 5.984, 13.437], [-6.013, 5.96, 13.34], [-0.012, 5.964, 13.35], [-3.009, 6.014, 13.443], [-10.536, 6.736, 13.861], [-7.51, 6.752, 13.859], [-4.515, 6.757, 13.835], [1.488, 6.753, 13.866], [-1.508, 6.76, 13.863], [-9.034, 10.165, 14.233], [-6.02, 10.173, 14.216], [-3.005, 10.135, 14.198], [-0.003, 2.987, 14.201], [-3.01, 3.009, 14.211], [-7.52, 11.812, 14.593], [-7.487, 4.678, 14.526], [-4.525, 4.666, 14.523], [1.461, 4.691, 14.537], [-1.495, 4.672, 14.535], [-2.844, 10.382, 16.845], [-5.6, 12.552, 17.064], [-7.303, 15.351, 15.847], [-9.332, 17.737, 16.952], [-12.092, 19.624, 17.028], [-2.875, 14.24, 15.965], [-4.467, 17.043, 16.965], [-9.339, 12.619, 16.982], [-12.138, 14.346, 15.973], [-2.75, 7.854, 19.056], [-5.214, 10.105, 19.373], [-7.526, 12.553, 19.634], [-9.84, 15.015, 19.142], [-12.204, 17.311, 19.372], [-2.514, 12.524, 19.441], [-4.829, 14.88, 19.43], [-7.023, 17.397, 19.333], [-9.329, 19.905, 19.476], [-2.623, 10.153, 21.965], [-4.964, 12.541, 21.965], [-7.305, 14.929, 21.965], [-9.646, 17.317, 21.965], [-11.987, 19.704, 21.965], [-2.289, 14.929, 21.965], [-4.63, 17.317, 21.965], [-9.98, 12.541, 21.965], [-12.321, 14.929, 21.965], [-2.791, 7.765, 24.442], [-5.131, 10.153, 24.442], [-7.472, 12.541, 24.442], [-9.813, 14.929, 24.442], [-12.154, 17.317, 24.442], [-2.456, 12.541, 24.442], [-4.797, 14.929, 24.442], [-7.138, 17.317, 24.442], [-9.479, 19.704, 24.442]]}, "work_of_adhesion_is_capped": "The calculated work to part is larger than the metal's own work of cohesion, so the work of adhesion is the latter. The work to part is the interface's, and a margin of under about 0.1 J/m² doesn't settle which would break first.", "notes_on_the_results": {"warnings": ["The first layer's atoms have moved sideways against one another by 0.5 Å in rms, so that layer has turned or rearranged under the rest of the film, and the results are for that structure. In PET-MAD this placing takes 1.42 J/m² to part, against a median of 1.42 for all 16.", "In every placing that PET-MAD tried, some atom left its layer, so this interface is not abrupt."]}, "run_times": ["search of a film's placings with PET-MAD (156 atoms): 106 s on 16 vCPUs (Intel Xeon).", "r²SCAN+rVV10 relaxation of a slab, 5 runs (36 to 156 atoms): 53 to 1,229 s each on 16 vCPUs (Intel Xeon)."]}